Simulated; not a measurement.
{"formula": "C7H12AgBrN2O7S", "space_group": "P-1", "property": "Bader charges", "method": {"name": "r²SCAN+rVV10, with Bader's analysis of the density", "program": "our DFT code", "known_error": "In our tests on over 100 crystals, our DFT code's and VASP's mean charges of an element differed by 0.01 e in the median, and by about 0.3 e at most, in perchlorates, where our DFT code's match a calculation with all the electrons."}, "notes": ["Sites are numbered by element in the order of the structure's list, and are given only where an element's atoms differ by 0.05 e or more.", "A Bader charge is not an oxidation state: in a salt it's usually smaller, and in an alloy it also counts how the atoms share the space.", "Our own script averages the atoms' charges, and gives any maximum of the density on a bond between two like atoms of a non-metal or metalloid to those atoms.", "The remaining notes are on the crystal's structure and ground state.", "r²SCAN+rVV10 puts Cu's and Ag's filled d levels too high, so such a compound's gap is typically 0.6 to 1.1 eV too narrow, and can close."], "structure": {"cell": {"a": 7.501, "b": 9.533, "c": 9.418, "alpha": 94.06, "beta": 105.17, "gamma": 94.17}, "sites": [["Ag", "2i", 0.0704, 0.3703, 0.1957], ["C", "2i", 0.1845, 0.1368, 0.027], ["C", "2i", 0.2383, 0.955, 0.8418], ["C", "2i", 0.2471, 0.9976, 0.9904], ["C", "2i", 0.2987, 0.824, 0.8076], ["C", "2i", 0.3122, 0.9083, 0.0997], ["C", "2i", 0.3637, 0.7361, 0.9176], ["C", "2i", 0.3675, 0.7788, 0.0624], ["O", "2i", 0.1029, 0.7678, 0.5327], ["O", "2i", 0.1292, 0.2131, 0.9228], ["O", "2i", 0.1734, 0.0365, 0.7341], ["O", "2i", 0.1875, 0.173, 0.1596], ["O", "2i", 0.3113, 0.3842, 0.4497], ["O", "2i", 0.3618, 0.6304, 0.6285], ["O", "2i", 0.4196, 0.8754, 0.58], ["N", "2i", 0.0623, 0.45, 0.7463], ["N", "2i", 0.2178, 0.1001, 0.4475], ["H", "2i", 0.1017, 0.3874, 0.8302], ["H", "2i", 0.02, 0.6136, 0.3413], ["H", "2i", 0.0837, 0.094, 0.4536], ["H", "2i", 0.1438, 0.1249, 0.7891], ["H", "2i", 0.1772, 0.484, 0.7157], ["H", "2i", 0.2185, 0.1, 0.3383], ["H", "2i", 0.2895, 0.0209, 0.4976], ["H", "2i", 0.2791, 0.198, 0.4956], ["H", "2i", 0.3208, 0.9416, 0.2137], ["H", "2i", 0.3163, 0.4763, 0.5029], ["H", "2i", 0.4124, 0.6364, 0.8897], ["H", "2i", 0.4258, 0.3822, 0.4189], ["S", "2i", 0.2945, 0.7721, 0.6222], ["Br", "2i", 0.4477, 0.6556, 0.2117]], "relaxed_in": "r²SCAN+rVV10", "starting_structure": "a measured one from the Crystallography Open Database"}, "values": {"mean_charges_e": {"Ag": 0.6, "C": 0.31, "O": -1.31, "N": -1.16, "H": 0.45, "S": 3.41, "Br": -0.09}, "charges_of_unlike_sites_e": {"C1": 1.7, "C2": 0.65, "C3": 0.0, "C4": -0.18, "C5": 0.04, "C6": 0.02, "C7": -0.09, "O1": -1.41, "O2": -1.26, "O3": -1.22, "O4": -1.24, "O5": -1.25, "O6": -1.42, "O7": -1.4, "H1": 0.46, "H2": 0.44, "H3": 0.49, "H4": 0.65, "H5": 0.42, "H6": 0.51, "H7": 0.52, "H8": 0.51, "H9": 0.1, "H10": 0.62, "H11": 0.11, "H12": 0.62}, "mean_basin_volumes_Å3": {"Ag": 25.3, "C": 8.9, "O": 16.8, "N": 15.9, "H": 3.2, "S": 5.0, "Br": 37.6}}, "ground_state": {"method": "r²SCAN+rVV10", "program": "our DFT code", "energy_above_hull_meV_per_atom": 168, "magnetic_order": "none"}, "run_times": {"this_property": ["Our DFT code, r²SCAN+rVV10 single point with Bader charges (62 atoms, 72 k-points): 2.0 min on 16 vCPUs (Intel Xeon)."]}}